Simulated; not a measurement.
{"step": "CF3CO* → CF2CO* + F*", "face": "Ir(211)", "about": "Part of a network of reactions for the thermal atomic layer deposition of Ir on itself. The slab was cut from the crystal at rev-vdW-DF2's lattice (a = 3.859 Å), and is 8.5 Å thick, with its lowest 50% of atoms held. It has (111) terraces three atoms wide, between (100) steps. In rev-vdW-DF2's tests of this slab with Cl, CO and an adatom, a finer k-mesh than the energies' moved an energy of adsorption by up to 0.008 eV (0.4%), a wider cell (where the site was the same) by 0.009 eV (0.5%), and more held layers by 0.02 eV (1.2%), where the percentages are of those energies' mean size.", "method": "Plane-wave PAW DFT in our DFT code. rev-vdW-DF2 made the structures and vibrations, from starts that learned potentials proposed, and r²SCAN+rVV10, optB88-vdW and RPBE are single points on those structures. optB88-vdW is close kin to rev-vdW-DF2, so their agreement shows little, and RPBE has no dispersion, so it binds large fragments too weakly. A star marks what is adsorbed. Each fragment is alone in its cell on a clean face, where a film that grows is crowded and rough. Energies are electronic, with no zero-point energy unless they say so. The slab is Ir72, with its lowest 36 atoms held, in a cell of 1.09 nm² by 25 Å, with a dipole correction. Its k-mesh is 2×2 shifted for structures and 3×3 shifted for energies, which are extrapolated from a Gaussian smearing of 0.2 eV. Each energy had a search for lower electronic states. rev-vdW-DF2's also tested for a magnet, and the other methods have spin only where it found one. Wavenumbers are with the slab held still, so by the reduced mass the stretch of a bond to one of its atoms is too low, by up to about half where that atom is much the lighter. Reactants and products are each at their lowest found, and apart, from runs that aren't among those timed here. Atoms count as bonded within 1.22 times the sum of their covalent radii plus 0.1 Å, and hollows of different stacking aren't told apart.", "search": "The learned potential PET-MAD began 18 scans and 40 guesses with the bonds half made, and refined the lowest, which it also tried at 24 other places. Another learned potential climbed from 32 copies of the lowest tops. DFT tried 3 of the lowest paths, and a lower one may exist. Moves between sites and conformers are taken to be faster than the step. One calculator jumped between all these structures, which is the likely cause of any warning on its trajectory's energy.", "known_errors": ["Against 15 barriers of small molecules on Ru, Rh, Ir and NiAl, derived from measurements (three are those of functionals that match molecular beams, one of them RPBE), the mean absolute error was 0.41 eV (46% of the mean size) in rev-vdW-DF2, 0.50 (55%) in r²SCAN+rVV10, 0.35 (39%) in optB88-vdW and 0.16 (18%) in RPBE. On average rev-vdW-DF2 put the 7 from the gas 0.56 eV (77%) too low, the 5 splittings on the surface 0.29 eV (31%) too low and the 3 recombinations 0.28 eV (22%) too high. In rev-vdW-DF2, 29 differences between them of over 0.2 eV (0.87 on average) were 58% off, and 86% had the right sign. So rev-vdW-DF2 missed our pass mark (0.2 eV and 25%, with differences under 50% off and 85% right in sign). RPBE met it. Trends between faces are barely tested. No measured case had a halogen, a precursor or a large ligand, or was on Mo or a silicide.", "A random 162 steps were searched again on PET-MAD alone, about three times as hard and from another seed. In rev-vdW-DF2 its top was over 0.1 eV lower (about 14% of a typical barrier) in 24, and that much higher in 11. Only 10 of the lower ones were converged saddles that lead to the products, and those were at most 0.5 eV lower.", "As a test of the program alone, VASP made r²SCAN+rVV10 single points on the same structures for 1099 steps of smaller fragments without spin. Its barriers differed from our DFT code's by a mean 0.004 eV (0.6% of their mean size), and by at most 0.03."], "outcome": "The top is a saddle that was converged on DFT's forces, with a negative curvature along its mode. DFT relaxations from its two sides gave the structures before and after it. Those could stop at 0.05 eV/Å, so either may be a shelf and no true minimum.", "top_above_the_reactants_eV": {"rev-vdW-DF2": 1.14, "r²SCAN+rVV10": 1.23, "optB88-vdW": 1.12, "RPBE": 1.28, "range": "0.16 eV, 13% of their mean size (0.11 eV without RPBE)"}, "reaction_energy_eV": {"rev-vdW-DF2": -0.2, "r²SCAN+rVV10": -0.41, "optB88-vdW": -0.12, "RPBE": 0.47, "range": "0.88 eV, 293% of their mean size (0.29 eV without RPBE)", "signs": "differ, but only by RPBE's"}, "rates": {"about": "By transition-state theory, at kT/h over the highest in free energy of the top and the two sides, with no tunnelling, diffusion or count of equivalent paths. Where two fragments meet, a constant is per site, and is to be multiplied by both coverages. The adsorbate's atoms vibrate harmonically on a rigid slab, with imaginary modes and those under 50 cm⁻¹ raised to that, which understates the entropy of what is loosely bound.", "°C": [200, 300, 400], "forward": {"rev-vdW-DF2_zero_point_change_to_the_top_eV": -0.07, "rev-vdW-DF2_prefactor_over_the_top_at_300_°C_per_s": "8.2e+12", "log10_rate_constant_per_s": {"rev-vdW-DF2": [1.5, 3.5, 5.0], "r²SCAN+rVV10": [0.5, 2.8, 4.3], "optB88-vdW": [1.7, 3.7, 5.2], "RPBE": [-0.1, 2.3, 3.9], "range": [1.8, 1.4, 1.3], "range_without_RPBE": [1.2, 0.9, 0.9]}}, "backward": {"rev-vdW-DF2_zero_point_change_to_the_top_eV": 0.0, "rev-vdW-DF2_prefactor_over_the_top_at_300_°C_per_s": "5.4e+13", "log10_rate_constant_per_s": {"rev-vdW-DF2": [-0.5, 2.0, 3.8], "r²SCAN+rVV10": [-3.7, -0.6, 1.5], "optB88-vdW": [0.5, 2.9, 4.5], "RPBE": [5.1, 6.6, 7.7], "range": [8.8, 7.2, 6.2], "range_without_RPBE": [4.2, 3.5, 3.0]}}}, "in_rev-vdW-DF2": {"apart": {"CF3CO*": "O to 1 Ir; C to 1 Ir", "F*": "F to 2 Ir", "CF2CO*": "O to 2 Ir; C to 2 Ir; C to 1 Ir"}, "along_the_path": {"before": {"eV_against_the_top_on_the_structures_mesh": -1.14, "parting_C3–F5_Å": 1.35, "bonded": "O to 1 Ir; C to 1 Ir"}, "top": {"eV_against_the_top_on_the_structures_mesh": 0.0, "parting_C3–F5_Å": 2.07, "bonded": "O to 1 Ir; C to 1 Ir; F to 1 Ir"}, "after": {"eV_against_the_top_on_the_structures_mesh": -0.71, "parting_C3–F5_Å": 3.59, "bonded": "O to 1 Ir; C to 1 Ir; F to 1 Ir"}}, "at_the_top": {"bonds_to_the_slab_Å": {"O1–Ir(s)": [2.17], "C2–Ir(s)": [1.91], "F5–Ir(s)": [2.06]}, "own_bonds_Å": {"O1–C2": 1.29, "C2–C3": 1.47, "C3–F4": 1.3, "C3–F6": 1.3}, "bader_charge_e": -0.65, "bader_charges_e": {"O1": -0.98, "C2": 0.65, "C3": 1.46, "F4": -0.6, "F5": -0.58, "F6": -0.6}, "work_function_eV": {"clean": 5.53, "with_it": 5.38}, "d_band_centre_of_the_bonded_atoms_when_clean_eV": -1.9, "largest_move_of_a_slab_atom_Å": 0.08, "wavenumbers_cm-1": "288i 30 66 103 107 162 232 265 301 368 401 540 571 664 913 1236 1288 1298", "structure_Å": "O1 0.00 0.00 2.04; C2 1.00 -0.76 1.74; C3 2.05 -1.03 2.72; F4 1.77 -1.51 3.89; F5 3.07 -2.71 2.06; F6 3.16 -0.36 2.70; Ir(s) -0.90 0.25 0.08; Ir(s) 1.20 -1.48 -0.02; Ir(s) 3.34 -3.20 0.08"}}, "run_times": ["a search for a fragment's poses with the learned potential PET-MAD (78 atoms): 839 s on 16 vCPUs (Intel Xeon).", "a search for a step's saddles with the learned potential PET-MAD (78 atoms): 1,327 s on 16 vCPUs (AMD EPYC).", "rev-vdW-DF2 search for a saddle and its ends in our DFT code, with the learned potential PET-MAD choosing the steps, 2 runs (78 atoms): 618 to 976 s each on 16 vCPUs (AMD EPYC, Intel Xeon).", "rev-vdW-DF2 relaxation of a slab in our DFT code (72 atoms): 37 s on 16 vCPUs (AMD EPYC).", "rev-vdW-DF2 single point on a slab in our DFT code, with a search for lower electronic states, 3 runs (72 to 78 atoms): 23 to 387 s each on 16 vCPUs (AMD EPYC).", "r²SCAN+rVV10 single point on a slab in our DFT code, with a search for lower electronic states, 2 runs (72 to 78 atoms): 120 to 204 s each on 16 vCPUs (AMD EPYC).", "optB88-vdW single point on a slab in our DFT code, with a search for lower electronic states, 2 runs (72 to 78 atoms): 48 to 75 s each on 16 vCPUs (AMD EPYC).", "RPBE single point on a slab in our DFT code, with a search for lower electronic states, 2 runs (72 to 78 atoms): 37 to 178 s each on 16 vCPUs (AMD EPYC, Intel Xeon).", "searches for saddles and their ends with a learned potential, and not DFT (78 atoms): 7 s on one shared H100.", "rev-vdW-DF2 force constants of an adsorbate by finite differences in our DFT code (78 atoms): 710 s on 16 vCPUs (AMD EPYC)."]}